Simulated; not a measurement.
{"formula": "ScGeTaO6", "space_group": "P4_2nm", "property": "dielectric response", "method": {"name": "r²SCAN perturbation theory, at 0 K", "program": "dft", "known_error": "In our tests against measurements, in r²SCAN, electronic permittivities under 5, in transition metals' compounds, were typically 10% off (4 crystals), and static ones from 20 to 40 were 16% off (20, mostly measured at room temperature)."}, "notes": ["The indices and the reflectance, at normal incidence, hold well below the gap and above the vibrations, and the polarisability is by Clausius and Mossotti's relation. A single permittivity is a mean over directions, and the single index and the reflectance follow from the mean electronic permittivity. The principal indices are listed lowest first, and the birefringence is their spread.", "Tensors have x along a and y in the plane of a and b, and a Born tensor is that of the atom at its site's listed position, with a row for each direction of the field. An element's sites are numbered in the structure's order.", "The listed frequencies are harmonic, at Γ and transverse, with each degenerate set given once. Stability away from Γ wasn't calculated.", "The static permittivity is for a cell that keeps its shape, so it leaves out any part from a piezoelectric strain.", "The values leave out spin–orbit coupling.", "The remaining notes are on the crystal's structure and ground state.", "The gap in r²SCAN is typically 20 to 30% too narrow, by our tests."], "structure": {"cell": {"a": 4.649, "c": 9.135}, "sites": [["Sc", "2a", 0, 0, 0], ["Ge", "2a", 0, 0, 0.3303], ["Ta", "2a", 0, 0, 0.6673], ["O", "4c", 0.1836, 0.1836, 0.4898], ["O", "4c", 0.1962, 0.1962, 0.178], ["O", "4c", 0.208, 0.208, 0.8192]], "relaxed_in": "r²SCAN", "starting_structure": "a calculated one from the Alexandria database"}, "values": {"static_permittivity": 23.8, "electronic_permittivity": 4.6, "ionic_permittivity": 19.2, "refractive_index": 2.15, "principal_refractive_indices": [2.109, 2.109, 2.219], "birefringence": 0.11, "reflectance_below_the_gap": 0.133, "electronic_polarisability_Å3_per_formula_unit": 12.9, "static_permittivity_tensor": [[25.3, 0, 0], [0, 25.3, 0], [0, 0, 20.7]], "electronic_permittivity_tensor": [[4.45, 0, 0], [0, 4.45, 0], [0, 0, 4.92]], "born_charges_e": [{"site": "Sc", "mean": 4.18, "tensor": [[3.99, -0.52, 0], [-0.52, 3.99, 0], [0, 0, 4.54]]}, {"site": "Ge", "mean": 4.71, "tensor": [[4.61, -0.59, 0], [-0.59, 4.61, 0], [0, 0, 4.9]]}, {"site": "Ta", "mean": 6.68, "tensor": [[6.46, -0.67, 0], [-0.67, 6.46, 0], [0, 0, 7.12]]}, {"site": "O1", "mean": -2.57, "tensor": [[-2.31, -0.94, 0.44], [-0.94, -2.31, 0.44], [0.31, 0.31, -3.09]]}, {"site": "O2", "mean": -2.65, "tensor": [[-2.85, -1.45, 0.06], [-1.45, -2.85, 0.06], [-0.09, -0.09, -2.24]]}, {"site": "O3", "mean": -2.56, "tensor": [[-2.37, -1.04, -0.56], [-1.04, -2.37, -0.56], [-0.55, -0.55, -2.96]]}], "infrared_active_frequencies_cm-1": [80, 146, 217, 241, 271, 291, 292, 311, 331, 354, 375, 425, 445, 478, 517, 518, 532, 549, 634, 638, 725, 813], "permittivity_that_each_adds": [0.04, 0.63, 3.32, 1.86, 5.38, 0.33, 0.9, 0.48, 0.01, 2.3, 1.93, 0.02, 0.02, 0.2, 0.1, 1.19, 0.13, 0.03, 0.3, 0.0, 0.01, 0.0], "other_optical_frequencies_cm-1": [139, 150, 197, 262, 264, 333, 348, 438, 454, 477, 539, 649, 704, 726, 844], "highest_polar_longitudinal_frequency_cm-1": 818}, "ground_state": {"method": "r²SCAN", "program": "dft", "energy_above_hull_meV_per_atom": 57, "magnetic_order": "none"}, "notes_on_the_results": {"notes": ["Of the 19.2 that the ions add to the mean permittivity, 5.38 comes from the vibration at 271 cm⁻¹ (kinetic energy 50% Ge and 42% O), 3.32 from that at 217 cm⁻¹ (48% Ta, 32% O and 18% Ge) and 2.30 from that at 354 cm⁻¹ (75% Sc and 24% O). The lowest vibration that adds 0.1 or more is at 146 cm⁻¹ (47% Sc, 43% Ge and 10% O), and adds 0.63. The polar vibrations' mean frequency, weighted by what each adds and taken over inverse squares, is 269 cm⁻¹.", "The lowest optical vibration's kinetic energy is 76% Ta and 10% Sc, and the highest one's 98% O."]}, "run_times": {"this_property": ["r²SCAN DFPT Γ-point phonons, permittivity and Born charges with their ground state (18 atoms, 64 k-points, further k-points of its own for the field's response): 32 s on 16 vCPUs (AMD EPYC)."]}}